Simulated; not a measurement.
{"material": "amorphous SiO₂", "defect": "S in place of O", "method": "These results are calculated by density functional theory, in the hybrid HSE06 unless a key names another functional. The film is modelled by 6 periodic cells, with no surface, which were chosen from 12 for a low energy, a wide gap and few dangling bonds. First the learned potential PET-MAD-S 1.6 quenched them from the melt at about 80 K/ps, with springs to keep hot anions from pairing. r²SCAN then aged each by keeping whichever of over 100 local disturbances lowered it, and r²SCAN+rVV10 relaxed it to zero stress. Plain r²SCAN then relaxed its atoms once more. Each site is a random O atom of a cell. The film only relaxes about the defect, and isn't melted or annealed with it, so an impurity that was there during growth may be bonded otherwise. Our plane-wave PAW DFT code relaxed each charge at fixed volume and spin, first in r²SCAN (500 eV) from distorted starts and from the neighbouring charges' structures, and then in HSE06 (450 eV) from the best of those, at the k-point (¼, ¼, ¼), with Γ too for the band edges. Spin–orbit coupling and zero-point motion are left out. Charged cells have Kumagai and Oba's correction, and vertical levels that of Gake et al., both in our own code, with the film's dielectric constants from perturbation theory in r²SCAN, at Γ in one to three of its cells.", "known_error": "In our tests, mostly on vacancies, H and main-group guests in oxides and nitrides, a site's thermodynamic level in HSE06 moved by 0.05 eV in VASP at the same structures (root mean square), by 0.2 in a cell four times as large, and by 0.2 with 60% more starts, which moved a mean of six sites by 0.1. Most hardly moved, and a few by 1 eV or more. Those starts moved HSE06's vertical levels by 0.4 eV, and formation energies in both HSE06 and r²SCAN by 0.2, apart from two sites in Si₃N₄. Where we compared them, HSE06's gaps of such cells lay from about 1.5 eV under measured ones (SiO₂ and AlN) to about 1 over (Nb₂O₅), so whether a level near an edge is in a real film's gap isn't settled.", "check_against_measurements": "In HSE06, eleven vertical levels in amorphous oxides were 0.9 eV from measured absorption, photoemission and detrapping energies (root mean square), which misses our bar of 0.6, though an absorption also has the attraction that these leave out. The error in a change was 1.2 eV, against 2.1 for predicting none. HSE06's thermodynamic levels in two silicate glasses failed against redox potentials in melts: under 80% of pairs were in order, and changes were worse than predicting none. A melt compensates each charge and these cells don't, and the errors follow the defect's charge, by about 1 eV for each unit.", "warnings": ["Some of these results are doubtful; see the notes after them."], "definitions": "A level is the Fermi level at which two relaxed charges are equal in energy, whatever barrier lies between them. A vertical level keeps the atoms of its first charge, and has no attraction between electron and hole. Each method's edges are its own highest filled and lowest empty levels of the same cell with nothing added. They can be tail states, and they and the film's own traps can lie on the miscoordinated atoms that a fast quench leaves. U is the level at which a charge gains an electron less that at which it loses one. It is given only at sites where every carrier is on or beside the defect, so its mean needn't be the difference of the mean levels. A carrier counts as spread if under about half of it lies in a sphere of 15 atoms' volume. So small a cell can't hold a shallow, hydrogen-like state. A state with no unpaired electron is spin-restricted. Each method has its own state of each charge, which is the lowest that it found, except that one with a spread carrier has to be 0.7 eV lower to count, and one with a carrier trapped elsewhere 0.5 eV. Charges that weren't tried can be lower, as the film itself can trap further carriers. A bond is any contact within 0.45 Å of the covalent radii's sum that no third atom bridges at over 80°. Formation energies have the Fermi level at the method's own valence edge, and exchange atoms with orthorhombic S₈ and O₂ molecules. They leave out what the glass itself gained, where undoing the defect shows a gain. An atom's spin or share is that in its Voronoi cell.", "charges_tried": ["+2", "+1", "0", "−1"], "site": "2 of 6", "place_angstrom": [0.58, 7.9, 10.9], "bonds_of_the_O_that_was_there_in_r2scan": "Si at 1.61, Si at 1.61 Å", "the_host_cells_atoms_by_number_of_bonds_in_r2scan": {"O": {"2": 72}, "Si": {"4": 36}}, "structure_before_relaxing_made_from_the_r2scan_host": {"lattice_angstrom": [[11.727, 0.015, -0.007], [0.015, 11.403, 0.171], [-0.007, 0.171, 11.573]], "positions_angstrom": {"O1": [3.82, 2.45, 1.67], "O2": [4.86, 1.62, 11.24], "O3": [5.85, 9.45, 1.54], "O4": [7.17, 10.68, 3.38], "O5": [0.85, 3.22, 7.81], "O6": [8.36, 8.76, 2.03], "O7": [6.43, 3.31, 5.99], "O8": [9.11, 4.17, 11.43], "O9": [11.18, 3.27, 10.03], "O10": [3.22, 9.47, 1.35], "O11": [8.32, 3.77, 4.19], "O12": [1.16, 5.36, 11.24], "O13": [7.91, 1.78, 7.53], "O14": [8.79, 6.46, 0.84], "O15": [11.63, 5.28, 2.88], "O16": [5.78, 6.83, 11.23], "O17": [3.09, 5.37, 9.44], "O18": [7.32, 2.04, 10.7], "O19": [3.64, 5.29, 0.4], "O20": [8.17, 5.28, 6.36], "O21": [9.35, 11.15, 6.89], "O22": [2.46, 0.52, 0.26], "O23": [4.16, 6.84, 4.23], "O24": [1.59, 3.27, 2.78], "O25": [9.71, 1.6, 11.51], "O26": [4.35, 0.02, 2.32], "O27": [10.11, 4.2, 7.78], "O28": [1.82, 3.36, 5.32], "O29": [9.74, 2.1, 5.67], "O30": [3.39, 2.97, 7.4], "O31": [10.5, 1.63, 8.13], "O32": [2.71, 7.66, 7.98], "O33": [7.91, 6.12, 9.99], "O34": [2.26, 5.29, 6.94], "O35": [10.15, 9.5, 11.03], "O36": [11.37, 3.28, 1.02], "O37": [10.45, 6.17, 10.46], "O38": [9.48, 6.71, 3.33], "O39": [6.07, 1.78, 3.05], "O40": [0.41, 8.67, 6.94], "O41": [2.91, 10.07, 10.35], "O42": [8.49, 11.21, 10.05], "O43": [2.39, 10.21, 7.74], "O44": [5.48, 5.63, 2.1], "O45": [10.49, 5.0, 5.21], "O46": [3.56, 0.79, 8.89], "O47": [9.61, 8.83, 5.98], "O48": [8.69, 1.38, 3.32], "O49": [3.83, 4.37, 3.79], "O50": [10.86, 8.05, 1.54], "O51": [5.88, 4.16, 11.47], "O52": [2.65, 8.63, 5.55], "O53": [0.72, 6.24, 8.84], "O54": [0.8, 9.96, 0.5], "O55": [4.88, 9.89, 8.46], "O56": [7.2, 9.56, 7.13], "O57": [11.51, 7.32, 4.8], "O58": [6.25, 5.4, 4.52], "O59": [7.83, 11.16, 0.94], "O60": [7.63, 8.71, 10.56], "O61": [7.03, 0.81, 5.27], "O62": [10.34, 6.71, 7.13], "O63": [10.8, 2.86, 3.47], "O64": [5.33, 1.24, 7.14], "O65": [3.54, 1.84, 4.09], "O66": [5.32, 2.93, 9.14], "O67": [4.46, 9.29, 3.81], "O68": [5.12, 8.33, 6.26], "O69": [9.31, 9.15, 8.58], "O70": [6.15, 7.63, 8.66], "O71": [2.7, 3.19, 10.94], "Si72": [8.33, 0.85, 11.11], "Si73": [0.28, 6.41, 10.38], "Si74": [0.06, 3.68, 2.53], "Si75": [5.88, 2.74, 10.65], "Si76": [4.47, 9.85, 2.3], "Si77": [10.8, 6.07, 4.03], "Si78": [5.82, 8.86, 7.63], "Si79": [11.47, 8.79, 0.22], "Si80": [9.37, 1.3, 7.03], "Si81": [6.67, 1.8, 6.49], "Si82": [3.46, 10.57, 8.91], "Si83": [10.33, 3.1, 11.4], "Si84": [8.88, 9.63, 10.06], "Si85": [6.84, 7.34, 10.1], "Si86": [11.11, 3.1, 8.43], "Si87": [3.4, 1.83, 0.23], "Si88": [8.82, 9.66, 7.13], "Si89": [2.02, 8.8, 7.04], "Si90": [7.33, 9.98, 1.93], "Si91": [4.92, 5.55, 3.63], "Si92": [2.36, 10.31, 0.25], "Si93": [4.12, 8.26, 4.99], "Si94": [10.93, 7.91, 6.2], "Si95": [4.49, 1.52, 2.82], "Si96": [7.23, 0.81, 3.68], "Si97": [7.3, 4.45, 5.26], "Si98": [9.41, 2.56, 4.17], "Si99": [9.04, 5.75, 11.09], "Si100": [2.69, 3.24, 3.97], "Si101": [2.24, 6.15, 8.3], "Si102": [2.64, 4.81, 10.9], "Si103": [4.38, 2.0, 8.19], "Si104": [9.36, 7.51, 1.93], "Si105": [5.25, 5.38, 0.51], "Si106": [9.77, 5.28, 6.65], "Si107": [2.07, 3.68, 6.87], "S108": [0.58, 7.9, 10.9]}}, "gap_in_hse06_ev": 7.51, "gap_in_r2scan_ev": 6.36, "levels": [{"charges": "+2/+1", "above_valence_edge_in_hse06_ev": 0.93, "below_conduction_edge_in_hse06_ev": 6.58, "above_valence_edge_in_r2scan_ev": -0.13}, {"charges": "+1/0", "above_valence_edge_in_hse06_ev": 1.32, "below_conduction_edge_in_hse06_ev": 6.19, "above_valence_edge_in_r2scan_ev": 0.51}, {"charges": "0/−1", "above_valence_edge_in_hse06_ev": 7.22, "below_conduction_edge_in_hse06_ev": 0.29, "above_valence_edge_in_r2scan_ev": 6.31}], "vertical_levels": [{"from_charge": "+2", "to_charge": "+1", "above_valence_edge_in_hse06_ev": 4.54, "below_conduction_edge_in_hse06_ev": 2.97}, {"from_charge": "+1", "to_charge": "0", "above_valence_edge_in_hse06_ev": 2.52, "below_conduction_edge_in_hse06_ev": 4.99}, {"from_charge": "0", "to_charge": "+1", "above_valence_edge_in_hse06_ev": 0.19, "below_conduction_edge_in_hse06_ev": 7.32}, {"from_charge": "−1", "to_charge": "0", "above_valence_edge_in_hse06_ev": 4.5, "below_conduction_edge_in_hse06_ev": 3.01}], "u_by_charge_in_hse06_ev": {"+1": 0.39, "0": 5.91}, "states_in_hse06": [{"charge": "+2", "unpaired_electrons": 0, "carriers": "on or beside the defect", "lowest_of_the_charges_tried_at_fermi_levels": "below 0.93 eV", "formation_energy_in_r2scan_ev": 3.93, "correction_included_in_hse06_ev": 1.59, "bonds_of_the_added_S": "O at 1.79, Si at 2.23 Å", "new_bonds_between_anions": ["O41–S108 at 1.79 Å"], "other_minima": [{"uncorrected_energy_over_this_in_hse06_ev": 1.19, "unpaired_electrons": 2, "carriers": "some trapped elsewhere in the film"}], "unpaired_electrons_tried_in_either_method": [0, 2], "starts": {"HSE06": 2, "r²SCAN": 20}, "largest_force_ev_per_angstrom": 0.006, "relaxed_positions_of_atoms_that_moved_over_0.15_angstrom": {"O5": [0.79, 3.08, 7.75], "O6": [8.52, 8.87, 1.93], "O7": [6.29, 3.22, 6.06], "O9": [11.2, 3.65, 9.98], "O11": [8.25, 3.62, 4.33], "O12": [1.24, 5.23, 11.22], "O25": [9.79, 1.64, 11.33], "O28": [1.8, 3.18, 5.29], "O30": [3.28, 2.63, 7.45], "O31": [10.35, 1.7, 8.31], "O32": [2.49, 7.47, 7.84], "O34": [2.39, 5.04, 6.92], "O35": [10.25, 9.59, 10.94], "O37": [10.58, 6.18, 10.56], "O41": [2.46, 9.92, 10.44], "O43": [2.29, 10.06, 7.79], "O46": [3.55, 0.57, 9.06], "O48": [8.77, 1.29, 3.46], "O50": [10.97, 8.0, 1.35], "O53": [0.67, 5.75, 8.73], "O54": [0.72, 10.19, 0.81], "O55": [4.74, 9.68, 8.61], "O64": [5.33, 1.04, 7.25], "O71": [2.86, 3.2, 10.95], "Si73": [0.09, 5.28, 10.13], "Si79": [11.54, 9.0, 0.21], "Si82": [3.36, 10.42, 8.91], "Si89": [1.91, 8.71, 6.95], "Si92": [2.29, 10.41, 0.5], "Si97": [7.19, 4.34, 5.33], "Si101": [2.22, 5.95, 8.22], "Si103": [4.35, 1.8, 8.28], "Si107": [2.07, 3.46, 6.83], "S108": [1.43, 8.45, 10.45]}}, {"charge": "+1", "unpaired_electrons": 1, "carriers": "on or beside the defect", "lowest_of_the_charges_tried_at_fermi_levels": "above 0.93 eV and below 1.32 eV", "formation_energy_in_r2scan_ev": 3.8, "correction_included_in_hse06_ev": 0.52, "bonds_of_the_added_S": "Si at 2.18, Si at 2.18 Å", "atoms_with_most_spin": [{"atom": "S108", "spin": 0.83}], "unpaired_electrons_tried_in_either_method": [1], "starts": {"HSE06": 1, "r²SCAN": 18}, "largest_force_ev_per_angstrom": 0.043, "relaxed_positions_of_atoms_that_moved_over_0.15_angstrom": {"O12": [1.17, 5.57, 11.25], "O13": [8.07, 1.81, 7.5], "O27": [10.22, 4.12, 7.68], "O29": [9.89, 2.0, 5.61], "O30": [3.48, 2.75, 7.21], "O31": [10.63, 1.57, 8.08], "O34": [2.5, 5.14, 6.92], "O35": [10.0, 9.77, 11.15], "O42": [8.32, 11.28, 10.02], "O53": [0.74, 5.86, 8.68], "O64": [5.51, 1.11, 7.28], "O71": [2.62, 3.3, 11.08], "Si73": [0.24, 6.24, 10.14], "Si79": [11.33, 9.04, 0.27], "Si84": [8.77, 9.74, 10.08], "Si101": [2.31, 5.99, 8.24], "Si107": [2.17, 3.55, 6.8], "S108": [0.53, 8.4, 10.04]}}, {"charge": "0", "unpaired_electrons": 0, "lowest_of_the_charges_tried_at_fermi_levels": "above 1.32 eV and below 7.22 eV", "formation_energy_in_r2scan_ev": 4.31, "bonds_of_the_added_S": "Si at 2.06, Si at 2.08 Å", "unpaired_electrons_tried_in_either_method": [0], "starts": {"HSE06": 1, "r²SCAN": 14}, "largest_force_ev_per_angstrom": 0.038, "relaxed_positions_of_atoms_that_moved_over_0.15_angstrom": {"O22": [2.44, 0.62, 0.41], "O27": [10.21, 4.12, 7.69], "O30": [3.48, 2.83, 7.23], "O32": [2.63, 7.53, 7.95], "O34": [2.41, 5.16, 6.89], "O35": [10.05, 9.7, 11.14], "O41": [2.94, 10.22, 10.48], "O43": [2.36, 10.11, 7.86], "O53": [0.7, 5.88, 8.69], "O54": [0.75, 10.13, 0.63], "O64": [5.48, 1.15, 7.23], "Si73": [0.25, 6.29, 10.18], "Si79": [11.42, 8.98, 0.22], "Si92": [2.34, 10.42, 0.37], "Si101": [2.25, 6.0, 8.24], "S108": [0.87, 8.25, 10.33]}}, {"charge": "−1", "unpaired_electrons": 1, "carriers": "on or beside the defect", "lowest_of_the_charges_tried_at_fermi_levels": "above 7.22 eV", "formation_energy_in_r2scan_ev": 10.62, "correction_included_in_hse06_ev": 0.32, "bonds_of_the_added_S": "Si at 2.08, Si at 2.28 Å", "shortest_new_or_shortened_unbridged_contacts_between_the_films_cations": ["Si73–Si79 at 2.55 Å"], "atoms_with_most_spin": [{"atom": "Si79", "spin": 0.33, "from_the_added_atom_angstrom": 2.3, "bonds": "O at 1.66, O at 1.68, O at 1.68, S at 2.28, Si at 2.55 Å"}, {"atom": "S108", "spin": 0.29}, {"atom": "Si73", "spin": 0.14, "from_the_added_atom_angstrom": 2.1, "bonds": "O at 1.64, O at 1.65, O at 1.68, S at 2.08, Si at 2.55 Å"}], "unpaired_electrons_tried_in_either_method": [1], "starts": {"HSE06": 1, "r²SCAN": 13}, "largest_force_ev_per_angstrom": 0.027, "relaxed_positions_of_atoms_that_moved_over_0.15_angstrom": {"O1": [3.49, 2.27, 1.7], "O2": [4.93, 1.59, 11.43], "O3": [5.72, 9.83, 1.4], "O5": [0.59, 2.87, 7.63], "O6": [7.96, 8.64, 2.12], "O11": [8.28, 3.93, 4.14], "O12": [1.2, 5.06, 10.96], "O13": [7.61, 1.7, 7.52], "O15": [11.36, 5.23, 2.86], "O17": [3.24, 5.52, 9.43], "O21": [9.19, 11.18, 6.77], "O22": [2.46, 0.45, 0.07], "O23": [4.01, 6.72, 4.31], "O24": [1.47, 3.4, 3.06], "O26": [3.98, -0.09, 2.72], "O28": [2.03, 3.73, 5.56], "O29": [9.45, 2.19, 5.71], "O30": [3.14, 3.14, 7.87], "O31": [10.14, 1.64, 8.18], "O32": [2.8, 7.56, 7.67], "O33": [8.1, 6.17, 10.01], "O34": [1.54, 5.28, 7.53], "O37": [10.67, 6.17, 10.63], "O38": [9.34, 6.78, 3.42], "O39": [5.8, 1.72, 2.96], "O41": [2.97, 9.94, 10.29], "O48": [8.44, 1.51, 3.33], "O50": [10.56, 8.45, 1.76], "O52": [2.74, 8.81, 5.42], "O53": [1.07, 7.11, 9.47], "O54": [0.74, 9.95, 0.28], "O59": [7.97, 11.14, 1.03], "O61": [6.73, 0.89, 5.24], "O63": [10.68, 2.78, 3.49], "O64": [5.0, 1.55, 6.99], "O65": [3.38, 1.92, 4.22], "O67": [4.65, 9.01, 3.62], "O71": [2.89, 3.12, 10.78], "Si73": [0.5, 6.59, 10.93], "Si79": [11.47, 8.64, 0.37], "Si80": [9.1, 1.31, 7.01], "Si81": [6.44, 1.92, 6.43], "Si86": [10.94, 3.01, 8.44], "Si89": [2.1, 8.82, 6.9], "Si95": [4.2, 1.46, 2.91], "Si96": [7.0, 0.87, 3.66], "Si97": [7.3, 4.61, 5.25], "Si98": [9.24, 2.63, 4.17], "Si99": [9.21, 5.81, 11.15], "Si100": [2.67, 3.38, 4.13], "Si101": [2.17, 6.37, 8.55], "Si102": [2.74, 4.74, 10.79], "Si103": [4.25, 2.07, 8.31], "Si104": [9.2, 7.62, 2.03], "Si107": [1.85, 3.75, 7.14], "S108": [1.34, 7.34, 12.67]}}], "notes_on_the_results": {"warnings": ["HSE06 often shares a hole between two O in silica, as at five of our six sites of Al there, where spin resonance finds it on one."]}}